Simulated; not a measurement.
{"film": "Ni2Al3", "face": "Ni₂Al₃(10-11)", "precursor": "NiCp2", "co_reactants": ["Al(CH3CH(CH2)CH3)3"], "abbreviations": {"CH3CH(CH2)CH3": "isobutyl, C4H9", "CpH": "cyclopentadiene, C5H6", "Cp": "cyclopentadienyl, C5H5"}, "about": "A calculated cycle of thermal atomic layer deposition (ALD), in growth on one face of the film itself, so it says nothing of nucleation on another material. Its values are calculated, and use a measurement only where they say so. The precursor and the process may never have been tried, and volatility wasn't calculated. * marks an adsorbed species, (g) a gas and (s) a solid. Formulas show which atoms are joined, and no multiple bonds.", "caveat": "In rev-vdW-DF2's tests of this slab with Cl, CO and an adatom, a finer k-mesh than the energies' moved an energy of adsorption by up to 0.01 eV (0.9%), a wider cell (where the site was the same) by 0.01 eV (0.9%), and more held layers by 0.04 eV (2.9%), where the percentages are of those energies' mean size.", "series": ["Thermal ALD on Ni₂Al₃(10-11) with Al(CH3CH(CH2)CH3)3, in which the metal's precursor changes", "Thermal ALD on Ni₂Al₃(10-11) from NiCp2, in which the co-reactant changes", "Thermal ALD from NiCp2 and Al(CH3CH(CH2)CH3)3, in which the film or its face changes"], "method": {"slab": "The slab was cut from the crystal at rev-vdW-DF2's lattice (a = 4.023, c = 4.895 Å), and is 8.5 Å thick, with its lowest 56% of atoms held and Al outermost. In rev-vdW-DF2 it had the lowest surface energy of 27 endings of 9 low-index faces that aren't polar, each in its smallest cell, at chemical potentials midway between those of the film's equilibria with its two neighbouring solids.", "dft": "Plane-wave PAW DFT in our DFT code. Each adsorbed fragment and each step was calculated alone on a slab about 11 to 14 Å wide. Learned potentials proposed poses and paths, and rev-vdW-DF2 gave the structures and the adsorbates' harmonic vibrations. r²SCAN+rVV10, optB88-vdW and RPBE are single points on those. optB88-vdW is close kin to rev-vdW-DF2, so their agreement shows little. RPBE has no dispersion, and can leave a molecule unbound on those structures, which acts as a false barrier to its landing, so its kinetics means little for bulky precursors.", "network": "The steps were listed by rule: the loss of each ligand, the scissions of small fragments, chosen transfers of H and of ligands, and the ways to volatile products. A step outside that list may be faster. A metal complex or silane that any of our cycles doses is taken only in the pose in which it lands, even where a step makes it on the face. Some have a form that is lower by 0.2 to about 2 eV, so such a step can be far too slow. A larger ligand breaks down only by the one or two routes that a rough search with the learned potential PET-MAD found easiest, and takes H in one order. That choice matters: for one Ru precursor, adding other cycles' carbon fragments cut the growth 7 to 600 times, and the precursor's own deposition thousands of times. The co-reactant by itself runs on all this cycle's steps, which depend on the precursor's ligands, so its own deposit, and whether growth counts as self-limited, can differ greatly between cycles on one face.", "rates": "Harmonic transition-state theory, on the adsorbates' own modes less a saddle's lowest, with those under 50 cm⁻¹ raised to that, and ideal gases with their full entropy. There's no tunnelling, and equivalent paths count once. Diffusion and a molecule's landing in its adsorbed state are assumed to have no barrier. An atom joins or leaves a solid, with no barrier, as a bare adatom. On a flat face a lone one usually lies well above the solid, so the last ligand may leave more easily at a real step or island. A metal atom can also do so with one of the face's O, as at a kink, and in a further run with one halogen. Either can give etching, which may or may not be real. Where DFT's layers of a compound film's own elements, or of Al or Zn, gather into islands, atoms also pass straight between those and the solids, which can speed etching as well as growth, though a step's values are a lone adatom's. Other atoms first have to leave theirs.", "simulation": "Our own mean-field rate equations, with 15 sites a nm² and nothing fitted to measurements, ran from the clean face for up to 100 cycles. Residues can go on building up for thousands, so even a growth that isn't marked as still changing may later fall, or stop. By-products never return, one with a metal, Si or B but no C or H leaves no faster than its vapour pressure in that functional allows (where it isn't also a reactant, and the calculated solids and 100 Pa of O2 can make it up; RPBE's is often many powers of ten above the others', and can give false etching), and the face keeps its structure. In a cycle, residues stay on top and block the face, and a solid that their chemical potentials favour is only noted. The precursor was also run by itself, on the steps that all its cycles on this face share, and once more with its metal's carbides, nitrides, oxides and phosphides free to grow and one atomic layer of the film within reach. Any carbon of its own can also become graphite, with no barrier, in a third such run, and in no other. In those three its own O, and its N except on a nitride, are crowded as its other fragments are. No other solid has a surface of its own, so the model can miss the growth of an oxide that ends a real window. The cycles ended sooner only where they repeated exactly, or were very slow to integrate. Any others are marked as still changing if their deposit varied by over 5% plus 0.005 atoms a nm² in the last 30, unless they swing. A swing's mean can depend on the time steps. The metal and each calculated compound of the film's two elements can grow, with no barrier to nucleation or to mixing, though a bare metal atom reaches a compound only through its pure solid, and one atomic layer of the earlier film can react in each cycle, or in the whole of a reactant's run by itself. Many windows rest on that depth. Bare foreign adatoms that are under 1e-20 a site name no solid, unless the face also holds islands of them, or bare carbon chains.", "crowding": "A fragment's binding weakens as in DFT's layers of it, or of one with the same two or more atoms other than H, and steeply beyond the densest, which a small cell can make too sharp for a large ligand. Any other, and NH3, is raised by the layer's spreading pressure times its van der Waals footprint, and if it's volatile by at most its binding. Any attraction in DFT's layers is left out, unless single atoms gather into islands. A gas with a calculated vapour pressure counts as volatile above 1e-4 Pa, a sharp switch that can itself start or stop the growth. Only this cycle's own layers lend their curves, so another cycle on this face may crowd the same fragment differently. A molecule that may lie on top of the layer takes almost no room, so one that evaporates slowly can pile up past a layer. A metal complex's saddle is raised as its reactants are, and any other by the mean of its two sides. There are no hydrogen bonds between unlike species, so NH3 and H2O are hindered too much. In 5678 of our rev-vdW-DF2 calculations of a fragment or a saddle in a layer of another, made after this rule was chosen, the mean rise was 0.52 eV, and 0.80 eV by this rule, whose mean error was 0.50 eV (77% of the rises' mean size). 40% of those layers were of O, CO, Cl or F, and 75% on pure metals. A full layer can jam, since a step's products need their whole size in it, which can give a false lack of growth. Growth can be very sensitive to those sizes: making one residue 7% smaller cut one cycle's a hundredfold, and giving fragments that differ only in H their own sizes, in place of one, moved some onsets by over 200 K, in several functionals alike. The model also assumes that H crowds only H, that bare metal atoms crowd only each other, that a co-reactant's own O, N, halogen, Si, B, Al or Zn species crowd only each other (but for O beside a halide or oxide precursor), and that all the rest crowd each other. In DFT's layers those groups do crowd each other. The assumption stands in for a real layer's defects and for reactions on top of it, so the groups' amounts can add up to more than a real face holds. One further run has a single group. Where a layer was calculated in two cells, and its lone fragment binds more strongly in the wider one than in the narrower, that gain is left out, as is any smaller repulsion."}, "checks_against_measurements": ["This model missed our pass mark against published processes (70% of each outcome right, and temperatures within 50 K, better than guessing their median and 75% in order). So did an earlier version, whose cases guided its changes. It ran at its own doses, on flat faces, and is fitted to no case, but wasn't built blind to any. Growth counted, self-limited or not, at any temperature that the paper tried, unless one foreign solid stayed favoured. The figures are rev-vdW-DF2's. Its new cases are too few for a pass. Of 6 processes that grew the metal, it grew it in 3, but all of those are just old cases with one more dose. In 6 that grew an oxide or a nitride, it grew no metal, but nothing else either. For 7 precursors, its temperatures of decomposition were a mean 219 K from the published ones (42% of the absolute temperature; +162 K with its sign), or 120 K (23%; +40 K) if their carbon can become graphite, against 85 K for guessing their median. Many of the published ones are only upper bounds, and one is disputed. On the old cases, which are no test of the changes, it grew the metal in 19 of the 24 that did (RPBE in 4, and rev-vdW-DF2 in 2 if every adsorbate crowds every other), and wrongly in 3 of the 11 that didn't. It was off by 78 K (16%; +58 K) in 18 lowest reported temperatures of growth, against 47 K for guessing, and by 267 K (50%; +255 K) in 8 of decomposition, or 126 K (24%; +37 K) with graphite, against 86 K. Temperatures outside 50 to 650 °C count as those ends, and without graphite 9 of the 15 precursors didn't decompose below 650 °C. Most of the processes that grew the metal burn the ligands of Ru, Rh or Ir, and none confirms the model's growth from a chloride, or of a silicide or an aluminide.", "The model also missed our pass mark on published processes for Co, Cu, Ni, Pt, W and four nitrides, with no silicide or aluminide among them. They were listed beforehand, but the model was then changed after runs on closely related cycles, and a few weren't calculated. In rev-vdW-DF2 it grew the metal in 13 of 15 that did (7 if every adsorbate crowds every other, and 4 in RPBE), though two of those were only a Cu precursor's own decomposition. The count stayed at 13 until more of nitrogen's steps were added, which made it 14, but that came after these results had been seen, so the gain is no test. It grew the metal in just 2 of 12 more that had been set aside as poorer tests. It grew a conducting nitride in 2 of 10 that did, and only from 450 °C. Of 28 that gave an oxide, another nitride or nothing, it wrongly grew the conductor in 11 (4 with that crowding), and nothing in 14. With O₂ or O₃ as the only co-reactant, all 12 processes of Co, Cu, Ni and W really gave oxides, but it gave the metal in 7. It was off by a mean 122 K (23% of the absolute temperature; +89 K with its sign) in 11 lowest reported temperatures of growth, most of all on the nitrides, against 79 K for guessing their median. In 11 temperatures of decomposition, many only bounds and none on Cu or Ni, it was off by 264 K (51%; +264 K), or 135 K (26%; +84 K) with graphite, against 66 K. Those figures count as 650 °C the 2 that didn't grow below that, and the 7 that didn't decompose (1 with graphite).", "Against the tabulated enthalpies of 26 whole reactions of 12 precursors (halides, carbonyls and RuO₄), for each molecule of precursor, the mean absolute error was 1.57 eV (47% of the mean size) in rev-vdW-DF2, 1.59 (47%) in r²SCAN+rVV10, 1.94 (57%) in optB88-vdW and 1.76 (52%) in RPBE. Every one was too far uphill in every method, so the methods' spread doesn't show this error. VASP repeated three of them in all but RPBE, and was a further 0.05 to 0.36 eV uphill (2% to 13% of the error). In rev-vdW-DF2, 93 differences between them of over 0.3 eV (5.1 on average) were 15% off, and 95% had the right sign. So rev-vdW-DF2 missed our pass mark (0.5 eV and 15%). For 3 that burn two precursors' ligands, the mean absolute error was 5.53 eV (8.9% of the mean size) in rev-vdW-DF2, 4.46 (7.1%) in r²SCAN+rVV10, 5.67 (9.1%) in optB88-vdW and 4.88 (7.8%) in RPBE. So rev-vdW-DF2 missed our pass mark (the same).", "Against 15 barriers of small molecules on Ru, Rh, Ir and NiAl, derived from measurements (three are those of functionals that match molecular beams, one of them RPBE), the mean absolute error was 0.41 eV (46% of the mean size) in rev-vdW-DF2, 0.50 (55%) in r²SCAN+rVV10, 0.35 (39%) in optB88-vdW and 0.16 (18%) in RPBE. On average rev-vdW-DF2 put the 7 from the gas 0.56 eV (77%) too low, the 5 splittings on the surface 0.29 eV (31%) too low and the 3 recombinations 0.28 eV (22%) too high. In rev-vdW-DF2, 29 differences between them of over 0.2 eV (0.87 on average) were 58% off, and 86% had the right sign. So rev-vdW-DF2 missed our pass mark (0.2 eV and 25%, with differences under 50% off and 85% right in sign). RPBE met it. Trends between faces are barely tested. No measured case had a halogen, a precursor or a large ligand, or was on Mo or a silicide.", "Against 9 binding energies of H, O and small molecules on Ru, Rh and Ir, derived from measurements, the mean absolute error was 0.33 eV (29% of the mean size) in rev-vdW-DF2, 0.49 (43%) in r²SCAN+rVV10, 0.33 (29%) in optB88-vdW and 0.29 (25%) in RPBE. In rev-vdW-DF2, all of them were too strong. RPBE's error is mostly that of NH₃ and two alkanes, which it binds too weakly or not at all. So rev-vdW-DF2 missed our pass mark (0.2 eV and 25%, with differences under 50% off and 85% right in sign). Trends between faces are barely tested. No measured case had a halogen, a precursor or a large ligand, or was on Mo or a compound."], "this_network": {"fragments": 62, "steps": {"with a saddle": 79, "with no saddle on their lowest proposed path": 1, "with an estimated top": 1}, "layers": 11}, "how_steps_are_given": "All are for the bare face, and count from reactants that lie apart, so crowding changes them. A rate is the constant times each reactant's coverage, and a landing's is for one site at its dose's pressure. The bonds and the prefactor are rev-vdW-DF2's, and the prefactor goes with the electronic barrier at 300 °C. The lists of fastest steps rank only scissions, chosen transfers and desorption, and not additions or most other reverse steps, which may be faster.", "cycle": {"simulation": "rev-vdW-DF2's at 200 °C", "outcome": "the cycles deposit an excess of the co-reactant's metal, off the film's composition, with solid Al4C3 favoured; the co-reactant by itself, from the clean face, goes on depositing its own metal", "its last cycle's balance for each Ni atom, to two figures, without traces but with side reactions, which an endless supply of gas can make huge": "57000 Al(CH3CH(CH2)CH3)3(g) + 0.95 NiCp2(g) → 0.045 Ni2Al3(s) + 0.0076 Ni3Al4(s) + 0.89 NiAl3(s) + 57000 Al(s) + 1.5 Al(CH3CH(CH2)CH3)2Cp(g) + 0.41 AlCp(g) + 0.43 CH3CH(CH3)CH3(g) + 170000 CH3C(CH2)CH3(g) + 85000 H2(g)", "route": "One closed route along that cycle's net flows, for one unit of NiAl3. Others run beside it, so its net reaction needn't be the balance.", "net": {"reaction": "5 Al(CH3CH(CH2)CH3)3(g) + NiCp2(g) → NiAl3(s) + 2 Al(CH3CH(CH2)CH3)2Cp(g) + 11 CH3C(CH2)CH3(g) + 11/2 H2(g)", "electronic energy, and free energy at 200, 300 and 400 °C with each gas at 1 bar, in eV": {"rev-vdW-DF2": [4.42, -5.88, -7.71, -9.54], "r²SCAN+rVV10": [5.72, -4.58, -6.41, -8.24], "optB88-vdW": [4.8, -5.5, -7.33, -9.16], "RPBE": [2.35, -7.95, -9.77, -11.6]}, "agreement": "The functionals agree on the sign at 300 °C, where they differ by up to 3.36 eV, or 43% of its mean size.", "by_other_methods": {"about": "Enthalpy at 298 K, partly from measurement. The gases and the solid's free atoms are in each method, in Gaussians, with rev-vdW-DF2's vibrations. It has no spin–orbit coupling, whose lowering of a heavy atom would put deposition further downhill. No rate or simulation uses it. Against the tabulated enthalpies of 12 reductions of gaseous halides and oxides by H₂, the mean absolute error was 0.46 eV (20% of the mean size) in ωB97M-V, 0.55 (23%) in ωB97M(2) and 0.35 (15%) in CCSD(T). So ωB97M-V missed our pass mark (0.5 eV and 15%). On the 26 reactions by which the slabs' methods were checked, the mean absolute error was 0.72 eV (21% of the mean size) in ωB97M-V, 0.85 (25%) in ωB97M(2) and 0.32 (9.4%) in CCSD(T). On the 3 that burn ligands, the mean absolute error was 1.68 eV (2.7% of the mean size) in ωB97M-V, 1.68 (2.7%) in ωB97M(2) and 0.32 (2.1%) in CCSD(T) (on the 1 that gave a value). No scored case had Rh or Ir. The double hybrid ωB97M(2) can break down on Ni and Co complexes: it gives 4.0 eV for Ni(CO)4 → Ni + 4 CO, over twice CCSD(T)'s 1.9. No scored case had Co.", "enthalpy_at_25_°C_eV": {"CCSD(T)": 4.57, "ωB97M-V": 4.46, "ωB97M(2)": 5.34}}}, "doses": [{"dose": "NiCp2", "sum": "Al(s) + NiCp2(g) → Al(Cp)* + Ni(Cp)*", "steps": [{"step": "NiCp2(g) → NiCp2*", "rev-vdW-DF2": [-1.91, 0.0, 3.8, 3.7, 3.7], "r²SCAN+rVV10": [-1.6, 0.0, 3.8, 3.7, 3.7], "optB88-vdW": [-1.95, 0.0, 3.8, 3.7, 3.7], "RPBE": [-0.85, 0.0, 3.8, 3.7, 3.7]}, {"step": "NiCp2* → Ni(Cp)* + (Cp)*", "note": "Its top is the highest of several saddles.", "rev-vdW-DF2": [-3.15, 2.4, 4.3, 5.6], "r²SCAN+rVV10": [-3.32, 1.0, 3.4, 5.1, 6.3], "optB88-vdW": [-3.19, 2.8, 4.7, 5.9], "RPBE": [-2.71, -0.3, 2.0, 3.7], "bonds_at_the_saddle": "Ni–C 2.16 Å", "log10_prefactor": 13.9}, {"step": "Al(s) → Al*", "reaction_energy_eV": {"rev-vdW-DF2": -0.08, "r²SCAN+rVV10": 0.0, "optB88-vdW": -0.17, "RPBE": -0.1}}, {"step": "Al* + (Cp)* → Al(Cp)*", "rev-vdW-DF2": [0.81, 2.4, 4.5, 5.9], "r²SCAN+rVV10": [0.78, 2.4, 4.4, 5.8], "optB88-vdW": [0.85, 1.06, 2.3, 4.3, 5.8], "RPBE": [0.25, 0.9, 4.0, 5.7, 7.0], "bonds_at_the_saddle": "Al–C 2.46 Å", "log10_prefactor": 13.7}]}, {"dose": "Al(CH3CH(CH2)CH3)3", "sum": "5 Al(CH3CH(CH2)CH3)3(g) + Al(Cp)* + Ni(Cp)* → NiAl3(s) + Al(s) + 2 Al(CH3CH(CH2)CH3)2Cp(g) + 11 CH3C(CH2)CH3(g) + 11/2 H2(g)", "steps": [{"step": "Al(CH3CH(CH2)CH3)3(g) → Al(CH3CH(CH2)CH3)3*", "times": "5", "rev-vdW-DF2": [-1.48, 0.0, 4.8, 4.7, 4.7], "r²SCAN+rVV10": [-1.59, 0.0, 4.8, 4.7, 4.7], "optB88-vdW": [-1.57, 0.0, 4.8, 4.7, 4.7], "RPBE": [0.3, 0.3, -4.6, -3.9, -3.4]}, {"step": "Al(CH3CH(CH2)CH3)3* → Al(CH3CH(CH2)CH3)2* + CH3CH(CH2)CH3*", "times": "5", "rev-vdW-DF2": [-0.86, 0.03, 12.5, 12.5, 12.5], "r²SCAN+rVV10": [-0.91, 0.06, 12.1, 12.3, 12.3], "optB88-vdW": [-0.84, 0.03, 12.5, 12.5, 12.6], "RPBE": [-1.04, 0.01, 12.7, 12.7, 12.7], "bonds_at_the_saddle": "Al–C 2.47 Å", "log10_prefactor": 12.8}, {"step": "Al(CH3CH(CH2)CH3)2* → Al(CH3CH(CH2)CH3)* + CH3CH(CH2)CH3*", "times": "3", "rev-vdW-DF2": [-0.65, 0.12, 11.0, 11.2, 11.4], "r²SCAN+rVV10": [-0.63, 0.15, 10.7, 11.0, 11.2], "optB88-vdW": [-0.69, 0.11, 11.1, 11.3, 11.5], "RPBE": [-0.82, 0.0, 12.4, 12.4, 12.4], "bonds_at_the_saddle": "Al–C 2.50 Å", "log10_prefactor": 12.3}, {"step": "Ni(Cp)* → Ni* + (Cp)*", "rev-vdW-DF2": [0.71, 1.43, -2.2, 0.2, 2.0], "r²SCAN+rVV10": [1.11, 1.73, -5.3, -2.4, -0.2], "optB88-vdW": [0.59, 1.36, -1.5, 0.8, 2.5], "RPBE": [0.89, 1.75, -5.6, -2.6, -0.4], "bonds_at_the_saddle": "Ni–C 2.28 Å", "log10_prefactor": 12.8}, {"step": "Ni* → Ni(s)", "reaction_energy_eV": {"rev-vdW-DF2": 0.06, "r²SCAN+rVV10": -0.2, "optB88-vdW": 0.13, "RPBE": 0.2}}, {"step": "Al(CH3CH(CH2)CH3)2* + (Cp)* → Al(CH3CH(CH2)CH3)2(Cp)*", "times": "2", "rev-vdW-DF2": [0.61, 0.86, 3.3, 4.9, 6.1], "r²SCAN+rVV10": [0.63, 0.98, 1.9, 3.8, 5.1], "optB88-vdW": [0.59, 0.83, 3.5, 5.1, 6.3], "RPBE": [0.79, 0.85, 3.4, 5.0, 6.1], "bonds_at_the_saddle": "Al–C 2.66 Å", "log10_prefactor": 12.4}, {"step": "Al(CH3CH(CH2)CH3)2(Cp)* → Al(CH3CH(CH2)CH3)2Cp(g)", "times": "2", "rev-vdW-DF2": [2.06, 2.06, -2.2, 1.7, 4.4], "r²SCAN+rVV10": [2.16, 2.16, -3.2, 0.8, 3.6], "optB88-vdW": [2.16, 2.16, -3.2, 0.8, 3.6], "RPBE": [0.12, 0.12, 13.0, 13.1, 13.1], "log10_prefactor": 19.8}, {"step": "Al(Cp)* + CH3CH(CH2)CH3* → Al(CH3CH(CH2)CH3)(Cp)*", "rev-vdW-DF2": [0.38, 0.91, 2.5, 4.0, 5.1], "r²SCAN+rVV10": [0.33, 0.9, 2.6, 4.1, 5.2], "optB88-vdW": [0.37, 0.92, 2.4, 3.9, 5.0], "RPBE": [1.03, 1.45, -3.3, -0.8, 1.0], "bonds_at_the_saddle": "Al–C 3.70 Å", "log10_prefactor": 12.0}, {"step": "Al(CH3CH(CH2)CH3)(Cp)* → Al(CH3CH(CH2)CH3)* + (Cp)*", "note": "Its lowest proposed path had no saddle. Any further barrier is the height of a pose on that path over the lowest one.", "rev-vdW-DF2": [-0.94, 0.2, 11.3, 11.7, 12.0], "r²SCAN+rVV10": [-0.91, 0.28, 10.4, 11.0, 11.4], "optB88-vdW": [-0.98, 0.2, 11.3, 11.7, 12.0], "RPBE": [-1.17, 0.07, 12.7, 12.9, 13.0], "log10_prefactor": 13.5}, {"step": "Al(CH3CH(CH2)CH3)* → Al* + CH3CH(CH2)CH3*", "times": "4", "rev-vdW-DF2": [-0.24, 0.86, 3.9, 5.4, 6.6], "r²SCAN+rVV10": [-0.2, 0.96, 2.8, 4.6, 5.8], "optB88-vdW": [-0.24, 0.92, 3.2, 4.9, 6.1], "RPBE": [-0.1, 1.02, 2.2, 4.1, 5.4], "bonds_at_the_saddle": "Al–C 2.48 Å", "log10_prefactor": 13.0}, {"step": "CH3CH(CH2)CH3* → CH3C(CH2)CH3* + H*", "times": "11", "rev-vdW-DF2": [-0.17, 0.89, 4.6, 6.1, 7.2], "r²SCAN+rVV10": [-0.14, 0.95, 4.0, 5.6, 6.7], "optB88-vdW": [-0.22, 0.88, 4.8, 6.2, 7.3], "RPBE": [-0.02, 0.94, 4.1, 5.7, 6.8], "bonds_at_the_saddle": "C–H 2.06 Å", "log10_prefactor": 14.0}, {"step": "CH3C(CH2)CH3* → CH3C(CH2)CH3(g)", "times": "11", "rev-vdW-DF2": [1.48, 1.48, 2.0, 4.7, 6.6], "r²SCAN+rVV10": [1.55, 1.55, 1.3, 4.1, 6.1], "optB88-vdW": [1.56, 1.56, 1.3, 4.1, 6.0], "RPBE": [0.64, 0.64, 11.0, 12.1, 12.9], "log10_prefactor": 17.8}, {"step": "1/3 Ni(s) + Al* → 1/3 NiAl3(s)", "times": "3", "reaction_energy_eV": {"rev-vdW-DF2": -0.47, "r²SCAN+rVV10": -0.54, "optB88-vdW": -0.41, "RPBE": -0.43}}, {"step": "2 H* → H2*", "times": "11/2", "rev-vdW-DF2": [0.8, 2.4, 4.2, 5.6], "r²SCAN+rVV10": [0.92, 1.19, 0.9, 3.0, 4.5], "optB88-vdW": [0.87, 1.13, 1.5, 3.5, 5.0], "RPBE": [0.73, 2.3, 4.2, 5.6], "bonds_at_the_saddle": "H–H 0.92 Å", "log10_prefactor": 13.4}, {"step": "H2* → H2(g)", "times": "11/2", "rev-vdW-DF2": [0.05, 0.05, 11.5, 11.4, 11.3], "r²SCAN+rVV10": [0.05, 0.05, 11.5, 11.4, 11.3], "optB88-vdW": [0.06, 0.06, 11.3, 11.3, 11.2], "RPBE": [-0.01, 0.0, 12.1, 11.9, 11.8], "log10_prefactor": 11.8}, {"step": "Al* → Al(s)", "reaction_energy_eV": {"rev-vdW-DF2": 0.08, "r²SCAN+rVV10": 0.0, "optB88-vdW": 0.17, "RPBE": 0.1}}]}]}, "competing_reactions": {"fastest_steps_of_each_reactant_and_ligand": {"NiCp2*": [{"step": "NiCp2* → Ni(Cp)* + (Cp)*", "values": "as above"}, {"step": "NiCp2* → Ni(cyclo[CCHCHCHCH])(Cp)* + H*", "rev-vdW-DF2": [-2.39, 0.3, 2.6, 4.2], "r²SCAN+rVV10": [-2.48, 1.42, -0.3, 2.0, 3.7], "optB88-vdW": [-2.47, 1.33, 0.6, 2.8, 4.4], "RPBE": [-1.8, 1.38, 0.0, 2.3, 4.0], "bonds_at_the_saddle": "C–H 1.75 Å", "log10_prefactor": 14.5}, {"step": "NiCp2* → NiCp2(g)", "rev-vdW-DF2": [1.91, 1.91, -1.6, 1.8, 4.2], "r²SCAN+rVV10": [1.6, 1.6, 1.6, 4.5, 6.5], "optB88-vdW": [1.95, 1.95, -2.1, 1.4, 3.9], "RPBE": [0.85, 0.85, 9.7, 11.2, 12.2], "log10_prefactor": 18.6}], "Al(CH3CH(CH2)CH3)3*": [{"step": "Al(CH3CH(CH2)CH3)3* → Al(CH3CH(CH2)CH3)2* + CH3CH(CH2)CH3*", "values": "as above"}, {"step": "Al(CH3CH(CH2)CH3)3* → Al(CH3CH(CH2)CH3)3(g)", "rev-vdW-DF2": [1.48, 1.48, 3.4, 6.1, 7.9], "r²SCAN+rVV10": [1.59, 1.59, 2.2, 5.1, 7.1], "optB88-vdW": [1.57, 1.57, 2.4, 5.3, 7.2], "RPBE": [-0.3, 0.0, 13.0, 13.1, 13.1], "log10_prefactor": 19.1}], "(Cp)*": [{"step": "(Cp)* → cyclo[CCHCHCHCH]* + H*", "rev-vdW-DF2": [0.04, 1.57, -2.0, 0.7, 2.6], "r²SCAN+rVV10": [0.0, 1.54, -1.6, 1.0, 2.9], "optB88-vdW": [-0.01, 1.61, -2.4, 0.3, 2.3], "RPBE": [-0.03, 1.7, -3.4, -0.5, 1.6], "bonds_at_the_saddle": "C–H 1.53 Å", "log10_prefactor": 14.5}, {"step": "(Cp)* → CHCHCHCHCH*", "rev-vdW-DF2": [0.2, 1.62, -3.2, -0.3, 1.7], "r²SCAN+rVV10": [0.08, 1.6, -3.1, -0.2, 1.8], "optB88-vdW": [0.13, 1.63, -3.4, -0.4, 1.7], "RPBE": [0.31, 1.69, -4.0, -1.0, 1.2], "bonds_at_the_saddle": "C–C 2.15 Å", "log10_prefactor": 13.9}], "CH3CH(CH2)CH3*": [{"step": "CH3CH(CH2)CH3* → CH3C(CH2)CH3* + H*", "values": "as above"}]}, "the_precursor_alone": {"about": "One dose and purge of the precursor on the clean face at 400 °C, in rev-vdW-DF2's simulation.", "gases_given_off_less_taken_up_per_nm2": {"NiCp2(g)": -3.0, "CpH(g)": 2.7, "H2(g)": 1.7, "AlCp(g)": 0.22}, "left_on_each_nm2": {"Ni*": 0.2, "CH*": 0.13, "CHCHCH*": 0.05}, "one_of_its_routes": "Ni2Al3(s) + NiCp2(g) → 3 NiAl(s) + CpH(g) + cyclo[CCCHCHCH]* + 1/2 H2(g)", "steps": [{"step": "NiCp2(g) → NiCp2*", "values": "as above"}, {"step": "NiCp2* → Ni(Cp)* + (Cp)*", "values": "as above"}, {"step": "Ni(Cp)* → Ni(cyclo[CCHCHCHCH])* + H*", "rev-vdW-DF2": [0.26, 1.57, -2.4, 0.2, 2.0], "r²SCAN+rVV10": [0.27, 1.71, -3.9, -1.0, 1.0], "optB88-vdW": [0.21, 1.6, -2.7, 0.0, 1.8], "RPBE": [0.33, 1.71, -3.8, -1.0, 1.0], "bonds_at_the_saddle": "C–H 1.58 Å", "log10_prefactor": 14.0}, {"step": "Ni(cyclo[CCHCHCHCH])* → Ni* + cyclo[CCHCHCHCH]*", "rev-vdW-DF2": [0.49, 1.46, -1.6, 1.0, 2.9], "r²SCAN+rVV10": [0.84, 1.75, -4.6, -1.5, 0.8], "optB88-vdW": [0.36, 1.39, -0.9, 1.7, 3.4], "RPBE": [0.53, 1.59, -3.0, -0.1, 2.0], "bonds_at_the_saddle": "Ni–C 3.08 Å", "log10_prefactor": 13.9}, {"step": "cyclo[CCHCHCHCH]* → cyclo[CCCHCHCH]* + H*", "rev-vdW-DF2": [-0.36, 1.36, 0.0, 2.3, 3.9], "r²SCAN+rVV10": [-0.53, 1.3, 0.6, 2.8, 4.3], "optB88-vdW": [-0.41, 1.38, -0.2, 2.1, 3.7], "RPBE": [-0.24, 1.52, -1.7, 0.9, 2.7], "bonds_at_the_saddle": "C–H 1.65 Å", "log10_prefactor": 14.2}, {"step": "(Cp)* + H* → CpH*", "rev-vdW-DF2": [0.13, 0.9, 3.5, 5.2, 6.4], "r²SCAN+rVV10": [0.09, 0.91, 3.3, 5.1, 6.3], "optB88-vdW": [0.19, 0.92, 3.2, 4.9, 6.2], "RPBE": [0.09, 0.82, 4.3, 5.9, 7.0], "bonds_at_the_saddle": "C–H 1.67 Å", "log10_prefactor": 13.1}, {"step": "CpH* → CpH(g)", "rev-vdW-DF2": [1.99, 1.99, -2.6, 1.0, 3.4], "r²SCAN+rVV10": [2.13, 2.13, -4.2, -0.3, 2.4], "optB88-vdW": [2.02, 2.02, -3.0, 0.7, 3.2], "RPBE": [1.03, 1.03, 7.6, 9.4, 10.6], "log10_prefactor": 18.5}, {"step": "2 H* → H2*", "times": "1/2", "values": "as above"}, {"step": "H2* → H2(g)", "times": "1/2", "values": "as above"}, {"step": "Ni* → Ni(s)", "values": "as above"}, {"step": "Ni2Al3(s) → 2 NiAl(s) + Al*", "reaction_energy_eV": {"rev-vdW-DF2": 0.41, "r²SCAN+rVV10": 0.47, "optB88-vdW": 0.44, "RPBE": 0.33}}, {"step": "1/3 Ni(s) + Al* → 1/3 NiAl3(s)", "times": "3", "values": "as above"}, {"step": "1/2 NiAl3(s) → 1/2 NiAl(s) + Al*", "times": "2", "reaction_energy_eV": {"rev-vdW-DF2": 0.09, "r²SCAN+rVV10": 0.14, "optB88-vdW": 0.04, "RPBE": 0.05}}]}, "by_thermodynamics": {"about": "Each reactant's most favourable overall reaction by itself or with the film, whatever its rate, among the calculated solids and this network's gases, by rev-vdW-DF2's free energy at 300 °C.", "NiCp2": {"reaction": "Ni2Al3(s) + NiCp2(g) → 3 NiAl(s) + 15/2 C(s) + 5/2 CH4(g)", "electronic energy, and free energy at 200, 300 and 400 °C with each gas at 1 bar, in eV": {"rev-vdW-DF2": [-6.35, -7.07, -7.21, -7.33], "r²SCAN+rVV10": [-6.23, -6.95, -7.09, -7.21], "optB88-vdW": [-6.35, -7.07, -7.21, -7.33], "RPBE": [-5.18, -5.9, -6.04, -6.17]}, "agreement": "The functionals agree on the sign at 300 °C, where they differ by up to 1.17 eV, or 17% of its mean size."}, "Al(CH3CH(CH2)CH3)3": {"reaction": "Al(CH3CH(CH2)CH3)3(g) → 1/4 Al4C3(s) + 9/2 C(s) + 27/4 CH4(g)", "electronic energy, and free energy at 200, 300 and 400 °C with each gas at 1 bar, in eV": {"rev-vdW-DF2": [-2.94, -6.81, -7.52, -8.21], "r²SCAN+rVV10": [-3.08, -6.95, -7.65, -8.34], "optB88-vdW": [-2.96, -6.83, -7.54, -8.23], "RPBE": [-3.07, -6.94, -7.64, -8.34]}, "agreement": "The functionals agree on the sign at 300 °C, where they differ by up to 0.13 eV, or 2% of its mean size."}}, "decomposition_in_the_gas": {"method": "Single points in Gaussian bases in our DFT code, on PBE0-D3(BJ) structures, for the single steps that a search with the learned potential OrbMol-v2 found likeliest. Saddles have transition-state theory's rates, and bonds that break without one a ceiling, from rejoining at every collision. Surfaces, chains and routes of several steps aren't counted, and can be far faster. Against 5 measured rates of silanes' and aluminium alkyls' eliminations at high pressure, the rates were off by a mean factor of 18.1 in ωB97M-V, 19.8 in PBE0-D3(BJ) and 86.0 in r²SCAN-D4. So ωB97M-V missed our pass mark (tenfold, with differences under 50% off and 85% right in sign). No transition metal's rate was checked, nor the slowing at low pressure. These rates aren't in the simulation.", "NiCp2": {"fastest_at_400_°C": "NiCp2 → NiCp + Cp", "doubts": ["Some of these results are doubtful; see the notes after them."], "log10 of a ceiling on the calculated channels' forward rate per second at 200, 300 and 400 °C": {"ωB97M-V": [-16.3, -10.0, -5.5], "PBE0-D3(BJ)": [-17.3, -10.8, -6.2], "r²SCAN-D4": [-20.6, -13.5, -8.5], "ωB97M(2)": [-19.8, -12.8, -7.9], "CCSD(T)": [-20.6, -13.5, -8.5]}, "notes_on_the_results": {"doubts": ["ωB97M-V's energy of NiCp2 → NiCp + Cp is 38 kJ/mol below CCSD(T)'s 390 (both electronic), so the main value is unsure."]}}, "Al(CH3CH(CH2)CH3)3": {"fastest_at_400_°C": "Al(CH3CH(CH2)CH3)3 → AlH(CH3CH(CH2)CH3)2 + CH3C(CH2)CH3", "doubts": ["Some of these results are doubtful; see the notes after them."], "log10 of the calculated channels' forward rate per second at 200, 300 and 400 °C": {"ωB97M-V": [1.4, 3.6, 5.1], "PBE0-D3(BJ)": [2.2, 4.3, 5.7], "r²SCAN-D4": [3.6, 5.4, 6.4], "ωB97M(2)": [3.3, 4.9], "CCSD(T)": [3.3, 4.9]}, "notes_on_the_results": {"doubts": ["This molecule is one of the check's. At 140 °C and high pressure, ωB97M-V's rate for single molecules is 280 times too fast."]}}}}, "simulated_growth": {"about": "Simulated every 25 °C. Growth is the metal's atoms a nm² in the last cycle, and counts from 0.15. That deposit may then still be changing, by tenfold or more. What one reactant deposits otherwise is named at about that share, and etching is a net loss of the metal. Such rates assume an endless supply of gas. Self-limited growth needn't be saturated, since the cycle may clear the residues that stop a reactant by itself. A window is where growth is self-limited, the metal's share of the deposit is within 9 at.% of the film's, the precursor doesn't go on depositing with its residues, and no foreign solid is named. One is named only if it's favoured at the end of every dose (in unlimited growth, of the precursor's), among the elements and the incomplete set of compounds, nearly all binary, that were calculated. The face also has to hold over one atom a nm² of each of its foreign elements, even if only in whole ligands, so a solid may be favoured within a window too. Of several, the one that gains most for each of its atoms is named, though another may be more stable. All four functionals put every checked deposition from a halide, a carbonyl or RuO4 too far uphill, by about half of its enthalpy's mean size, so a lack of growth, or etching, may be false even where they agree.", "doubt": "The precursor's carbon has no sink in the model's main runs, so any that stays shuts the face, and limits the growth by assumption. A lack of deposition by the precursor alone, or a window's upper end, is therefore no sign that it's stable. In the other limit, if its carbon can also become graphite with no barrier, which may be too easy, the precursor alone first goes on depositing at 450 °C in rev-vdW-DF2.", "rev-vdW-DF2": {"°C": [150, 250, 300, 350, 400], "Ni in a cycle": [0, 0.0092, 0, 0, 0, 0.011], "Ni from the precursor alone, with no sink for its carbon": [0, 0, 0, 0, 0, 0, 0], "Ni from the precursor alone, if its residues can form solids, and its carbon graphite, with no barrier": [0, 0, 0, 0, 0, 0, 0], "atoms from Al(CH3CH(CH2)CH3)3 alone, in one dose after a long exposure of the clean face": [84, 1900, 28000, 19000, 50000, 170000, 460000], "C left in broken ligands by its first dose": [15, 15, 15]}, "r²SCAN+rVV10": {"outcomes": {"50 to 75 °C": "no growth of Ni2Al3; the co-reactant by itself, from the clean face, goes on depositing its own metal", "100 to 125 °C": "the cycles deposit an excess of the co-reactant's metal; the co-reactant by itself, from the clean face, goes on depositing its own metal", "150 to 650 °C": "the cycles deposit an excess of the co-reactant's metal, with solid Al4C3 favoured; the co-reactant by itself, from the clean face, goes on depositing its own metal"}, "°C": [150, 250, 300, 350, 400], "Ni in a cycle": [0, 0, 0, 0.0089, 0, 0, 0], "Al in a cycle": [5.8, 110, 11000, 25000, 10000, 57000], "Ni from the precursor alone, with no sink for its carbon": [0, 0, 0, 0.011, 0, 0, 0], "Ni from the precursor alone, if its residues can form solids, and its carbon graphite, with no barrier": [0, 0, 0, 0.011, 0, 0, 0.009], "atoms from Al(CH3CH(CH2)CH3)3 alone, in one dose after a long exposure of the clean face": [21, 340, 5700, 55000, 100000, 46000, 310000], "still_changing_in_the_last_cycle": "50, 275 to 350 and 400 to 425 °C", "C left in broken ligands by its first dose": [0, 0.71, 3.1, 7.0, 12, 13], "at_75_°C_where_the_cycles_give_no_growth": {"left_on_each_nm2": {"Al*": 6.0, "H*": 2.8, "Ni(Cp)*": 2.5}}}, "optB88-vdW": {"°C": [150, 250, 300, 350, 400], "Ni in a cycle": [0, 0, 0, 0.061], "Al in a cycle": [1.9, 160], "Ni from the precursor alone, with no sink for its carbon": [0, 0, 0, 0, 0, 0, 0], "Ni from the precursor alone, if its residues can form solids, and its carbon graphite, with no barrier": [0, 0, 0, 0, 0, 0, 0], "atoms from Al(CH3CH(CH2)CH3)3 alone, in one dose after a long exposure of the clean face": [52, 13000, 830, 25000, 69000, 210000], "C left in broken ligands by its first dose": [15, 16, 16], "at_75_°C_where_the_cycles_give_no_growth": {"most_limiting_step": "Ni(Cp)* → Ni* + (Cp)*, in the dose and purge of Al(CH3CH(CH2)CH3)3. Its barrier on the bare face is 1.36 eV. Made ten times faster both ways, it raises the growth a few cycles later from 4.2e-05 to 0.00042, the most of 12 tried that pile up no residue. It makes a bare adatom, which real growth may not need."}}, "RPBE": {"°C": [150, 250, 300, 350, 400], "Ni in a cycle": [0, 0, 0, 0, 0, 0, 0], "Al in a cycle": [0, 0, 0, 0, 0, 0, 0], "Ni from the precursor alone, with no sink for its carbon": [0, 0, 0, 0, 0, 0, 0], "Ni from the precursor alone, if its residues can form solids, and its carbon graphite, with no barrier": [0, 0, 0, 0, 0, 0, 0], "still_changing_in_the_last_cycle": "450 to 475 and 525 to 650 °C", "C left in broken ligands by its first dose": [0, 0, 0, 0, 0], "at_400_°C_where_the_cycles_give_no_growth": {"most_limiting_step": "The face is still slowly filling with C, of which the doses remove less than they bring."}}, "rev-vdW-DF2, if every adsorbate crowds every other": {"50 °C": "no growth of Ni2Al3", "75 to 100 °C": "no growth of Ni2Al3; the co-reactant by itself, from the clean face, goes on depositing its own metal", "125 to 150 °C": "no growth of Ni2Al3, with solid Al4C3 favoured; the co-reactant by itself, from the clean face, goes on depositing its own metal", "175 °C": "the cycles deposit an excess of the co-reactant's metal, with solid Al4C3 favoured; the co-reactant by itself, from the clean face, goes on depositing its own metal", "225 °C": "no growth of Ni2Al3, with solid Al4C3 favoured; the co-reactant by itself, from the clean face, goes on depositing its own metal", "250 to 300 °C": "no growth of Ni2Al3, with solid C favoured; the co-reactant by itself, from the clean face, goes on depositing its own metal", "325 to 350 °C": "no growth of Ni2Al3, with solid C favoured", "375 to 525 °C": "no growth of Ni2Al3, with solid C favoured; the co-reactant by itself, from the clean face, goes on depositing its own metal", "550 °C": "the cycles deposit an excess of the co-reactant's metal, with solid C favoured; the co-reactant by itself, from the clean face, goes on depositing its own metal", "575 to 650 °C": "growth, off the film's composition, with solid C favoured; the co-reactant by itself, from the clean face, goes on depositing its own metal"}}, "one_simulated_cycle": {"about": "Only the largest amounts are given.", "doses": [{"dose": "NiCp2", "gases_given_off_less_taken_up": {"NiCp2(g)": -0.16, "H2(g)": 0.038}, "left_after_its_purge": {"Al*": 12, "cyclo[CCCHCHCH]*": 1.5, "Ni(Cp)*": 1.2, "Al(Cp)*": 0.18, "Ni(cyclo[CCHCHCHCH])*": 0.054}, "change_in_solids": {"Al(s)": -0.36, "NiAl3(s)": 0.053}}, {"dose": "Al(CH3CH(CH2)CH3)3", "gases_given_off_less_taken_up": {"CH3C(CH2)CH3(g)": 28000, "H2(g)": 14000, "Al(CH3CH(CH2)CH3)2Cp(g)": 0.25, "CH3CH(CH3)CH3(g)": 0.072, "AlCp(g)": 0.0056}, "left_after_its_purge": {"Al*": 12, "cyclo[CCCHCHCH]*": 1.5, "Ni(Cp)*": 1.2}, "change_in_solids": {"NiAl3(s)": 0.095}}], "atoms_still_piling_up_in_each_cycle": {"C": 0.014}}, "simulated_window_up_to_400_°C": {"rev-vdW-DF2": "none", "r²SCAN+rVV10": "none", "optB88-vdW": "none", "RPBE": "none", "agreement": "No functional has one.", "rev-vdW-DF2, if every adsorbate crowds every other": "none"}}